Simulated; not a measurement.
{"formula": "C6H3ClF5N", "space_group": "P-1", "property": "electric field gradients and quadrupole couplings", "method": {"name": "r²SCAN+rVV10", "program": "dft", "known_error": "In our tests on 74 crystals, 83 quadrupole couplings of various elements lay typically 10% from the measured ones, and within 25% four times in five, though small ones can be far off."}, "notes": ["The gradients are for atoms at rest. Vzz is the tensor's principal value of largest size. A coupling is the size of eQVzz/h, for the isotope's tabulated quadrupole moment Q (Stone, IAEA, INDC(NDS)-0833, 2021). A site's number counts its element's sites in the structure's order.", "Our tests had no ²H, and no ¹⁴N in a molecule. Where water or a CH₃, NH₃ or NH₄ group turns, a measured coupling is an average, and can be far smaller.", "The remaining notes are on the crystal's structure and ground state.", "In a crystal of molecules, the gap in r²SCAN+rVV10 was typically 35 to 45% narrower than by G₀W₀ in our tests."], "caution": "Some of these results are doubtful; see the notes after them.", "values": {"sites": {"C1": {"Vzz_1e21_V_per_m2": 4.04, "asymmetry": 0.51}, "C2": {"Vzz_1e21_V_per_m2": 4.05, "asymmetry": 0.55}, "C3": {"Vzz_1e21_V_per_m2": 4.13, "asymmetry": 0.38}, "C4": {"Vzz_1e21_V_per_m2": 2.16, "asymmetry": 0.51}, "C5": {"Vzz_1e21_V_per_m2": 4.06, "asymmetry": 0.4}, "C6": {"Vzz_1e21_V_per_m2": 3.88, "asymmetry": 0.59}, "H1": {"Vzz_1e21_V_per_m2": 2.23, "asymmetry": 0.08, "isotope": "2H", "quadrupole_coupling_size_MHz": 0.154, "highest_NQR_line_MHz": 0.119}, "H2": {"Vzz_1e21_V_per_m2": 2.03, "asymmetry": 0.07, "isotope": "2H", "quadrupole_coupling_size_MHz": 0.14, "highest_NQR_line_MHz": 0.108}, "H3": {"Vzz_1e21_V_per_m2": 2.6, "asymmetry": 0.06, "isotope": "2H", "quadrupole_coupling_size_MHz": 0.18, "highest_NQR_line_MHz": 0.137}, "N": {"Vzz_1e21_V_per_m2": 4.03, "asymmetry": 0.13, "isotope": "14N", "quadrupole_coupling_size_MHz": 1.99, "highest_NQR_line_MHz": 1.56}, "Cl": {"Vzz_1e21_V_per_m2": 1.83, "asymmetry": 0.99, "isotope": "35Cl", "quadrupole_coupling_size_MHz": 3.61, "highest_NQR_line_MHz": 2.08}, "F1": {"Vzz_1e21_V_per_m2": 29.2, "asymmetry": 0.15}, "F2": {"Vzz_1e21_V_per_m2": 28.9, "asymmetry": 0.13}, "F3": {"Vzz_1e21_V_per_m2": 29.3, "asymmetry": 0.13}, "F4": {"Vzz_1e21_V_per_m2": 28.9, "asymmetry": 0.12}, "F5": {"Vzz_1e21_V_per_m2": 29.3, "asymmetry": 0.14}}}, "structure": {"cell": {"a": 4.835, "b": 6.175, "c": 13.142, "alpha": 96.27, "beta": 95.37, "gamma": 99.16}, "sites": [["C", "2i", 0.0445, 0.2476, 0.0978], ["C", "2i", 0.0748, 0.9055, 0.7488], ["C", "2i", 0.1394, 0.8897, 0.8524], ["C", "2i", 0.1729, 0.2118, 0.3057], ["C", "2i", 0.2926, 0.3668, 0.1516], ["C", "2i", 0.356, 0.347, 0.255], ["H", "2i", 0.0882, 0.252, 0.4581], ["H", "2i", 0.2249, 0.0215, 0.4232], ["H", "2i", 0.4345, 0.2686, 0.4446], ["N", "2i", 0.2339, 0.1904, 0.4126], ["Cl", "2i", 0.2085, 0.7091, 0.4432], ["F", "2i", 0.0159, 0.7389, 0.0018], ["F", "2i", 0.2575, 0.0309, 0.7005], ["F", "2i", 0.3764, 1.0053, 0.9038], ["F", "2i", 0.4019, 0.5432, 0.695], ["F", "2i", 0.4732, 0.4939, 0.1039]], "relaxed_in": "r²SCAN+rVV10", "starting_structure": "a measured one from the Crystallography Open Database"}, "ground_state": {"method": "r²SCAN+rVV10", "program": "dft", "energy_above_hull_meV_per_atom": 255, "magnetic_order": "none"}, "notes_on_the_results": {"notes": ["By Löwdin's projections, Cl's p orbital along the axis of Vzz holds 1.86 electrons, and the two across it 1.90 each on average. These counts move charge from anions to cations, so they compare only between sites with like neighbours, and to about 0.03 electron. In our tests an imbalance of under 0.2 electron followed the gradient poorly.", "Where the asymmetry is near 1, Vzz's sign and axis say little.", "The remaining notes are on the crystal's structure and ground state.", "Its volume ends 7% smaller than in the measured structure from which it began. The calculation leaves out thermal and zero-point expansion."]}, "run_times": {"this_property": ["r²SCAN+rVV10 single point with electric field gradients (32 atoms, 120 k-points): 16 s on 16 vCPUs (AMD EPYC).", "r²SCAN+rVV10 single point (32 atoms, 120 k-points): 22 s on 16 vCPUs (AMD EPYC).", "Together these used 10 vCPU-minutes."]}}